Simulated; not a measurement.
{"formula": "Sc2Cu2Si3", "space_group": "Cmcm", "property": "electric field gradients and quadrupole couplings", "method": {"name": "r²SCAN", "program": "dft", "known_error": "In our tests on 74 crystals, 83 quadrupole couplings of various elements lay typically 10% from the measured ones, and within 25% four times in five, though small ones can be far off."}, "notes": ["The gradients are for atoms at rest. Vzz is the tensor's principal value of largest size. A coupling is the size of eQVzz/h, for the isotope's tabulated quadrupole moment Q (Stone, IAEA, INDC(NDS)-0833, 2021). A site's number counts its element's sites in the structure's order."], "caution": "Some of these results are doubtful; see the notes after them.", "values": {"sites": {"Sc1": {"Vzz_1e21_V_per_m2": -0.81, "asymmetry": 0.88, "isotope": "45Sc", "quadrupole_coupling_size_MHz": 4.29, "highest_NQR_line_MHz": 0.843}, "Sc2": {"Vzz_1e21_V_per_m2": 1.48, "asymmetry": 0.38, "isotope": "45Sc", "quadrupole_coupling_size_MHz": 7.87, "highest_NQR_line_MHz": 1.66}, "Cu": {"Vzz_1e21_V_per_m2": -1.72, "asymmetry": 0.48, "Vzz_axis": "towards a neighbouring Cu", "isotope": "63Cu", "quadrupole_coupling_size_MHz": 9.15, "highest_NQR_line_MHz": 4.75}, "Si1": {"Vzz_1e21_V_per_m2": 2.07, "asymmetry": 0.2}, "Si2": {"Vzz_1e21_V_per_m2": -1.35, "asymmetry": 0.98}}}, "structure": {"cell": {"a": 3.957, "b": 16.859, "c": 6.431}, "sites": [["Sc", "4c", 0, 0.0498, 0.25], ["Sc", "4c", 0, 0.845, 0.25], ["Cu", "8f", 0, 0.3078, 0.5566], ["Si", "4c", 0, 0.2228, 0.25], ["Si", "8f", 0, 0.4369, 0.0673]], "relaxed_in": "r²SCAN", "starting_structure": "a calculated one from the Alexandria database"}, "ground_state": {"method": "r²SCAN", "program": "dft", "energy_above_hull_meV_per_atom": 2, "magnetic_order": "none"}, "notes_on_the_results": {"notes": ["By Löwdin's projections, Cu's d orbitals hold 9.69 electrons, and dxy + dx²−y² − (dxz + dyz)/2 − dz² is +0.02, with z along the axis of Vzz. These counts move charge from anions to cations, so they compare only between sites with like neighbours, and to about 0.03 electron. A positive imbalance makes Vzz more positive, but uneven p orbitals, which aren't counted, often outweigh it.", "At Sc1, Sc2, Si1 and Si2, a coarser mesh of k-points may change the gradient by up to a quarter, or by 0.04 × 10²¹ V/m² where it is small.", "Where the asymmetry is near 1, Vzz's sign and axis say little."]}, "run_times": {"this_property": ["r²SCAN single point with electric field gradients, 2 runs (14 atoms): 10 s (450 k-points) and 18 s (960 k-points) on 16 vCPUs (AMD EPYC).", "r²SCAN single point (14 atoms, 450 k-points): 16 s on 16 vCPUs (AMD EPYC).", "Together these used 12 vCPU-minutes."]}}